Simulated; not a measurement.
{"reaction": "[Co(H₂O)₆]²⁺ + C₅H₈NO₂⁻ ⇌ [Co(C₅H₈NO₂)(H₂O)₄]⁺ + 2 H₂O", "what": "Binding of C₅H₈NO₂⁻, to give Co(II) with 1 × L-prolinate, at a net charge of +1", "ligand": {"name": "L-prolinate", "as_a_neutral_molecule": "C₅H₉NO₂", "SMILES_without_its_movable_protons,_and_with_its_donors_numbered": "[O-:2]C(=[O:3])[C@@H]1CCC[NH:1]1"}, "about": "An equilibrium in water at 25 °C and infinite dilution, of the sort that decides what wet etches, cleans and polishes dissolve and keep in solution. A complex here has one central atom, and is given in its lowest form found, with whatever number of bound waters that has. Ions and ligands are crossed to fill series, so many of these species would really precipitate, polymerise or react further, or form too slowly to be seen, and none of that is considered.", "series": ["Binding of C₅H₈NO₂⁻, to give M(II) with 1 × L-prolinate, at a net charge of +1", "Binding of L, with a charge of −1, to give Co(II) with 1 × L, at a net charge of +1", "Binding of C₅H₈NO₂⁻, to give Co(II) with n × L-prolinate, at a net charge of +2 − n"], "method": {"solvent": "There are two models of the water, both inside a continuum. The fuller one gives each solute 12 explicit outer waters, beyond any that are bound to its centre. The other has no outer waters. The continuum has no hydrogen bonds, and hydrates small or highly charged ions too weakly, so without outer waters a reaction that neutralises charge is often too favourable by many powers of ten.", "structures": "The learned potential OrbMol-v2, with a cheap continuum and corrections from DFT, searched the number of bound waters, the donors, the protons' places, the shape and the conformation. The lowest forms were then relaxed in B3LYP-D4 by PySCF, in C-PCM water with SMD's radii, with def2-SVP on H to F, def2-TZVP on heavier atoms (less the main groups' f functions), and diffuse functions on N, chalcogens and halogens. They were ranked by their free energy in ωB97M-V, the main method, less 8 kJ/mol for each bound water, which is our estimate of its gain from outer waters. The lowest was given outer waters, as were any close second and any likely form with one or two more bound waters, which may last only among outer ones. The lowest of those was then taken, by that method and the potential's vibrations, or by DFT's own where those were in doubt. It's used in every method. The model with no outer waters uses the form from which that cluster was begun, which needn't be its own lowest. Except under its clusters, a species is described below as it is with no outer waters.", "outer_waters": "The learned potential searched about 250 arrangements of the outer waters on that form, and B3LYP-D4 relaxed the whole of the likeliest cluster in which the solute keeps its protons and ligands. Its vibrations are from one-sided differences of DFT's forces, less the potential's estimate of their anharmonic error. A solute X has the chemical potential of X(H₂O)₁₂, less that of (H₂O)₁₂ at a twelfth of the liquid's concentration. One minimum so stands for the liquid's many arrangements. Bound waters may come off as it relaxes, which leaves more than 12 outer ones, and those further ones are subtracted at water's own chemical potential. The solute's conformation isn't searched again among the waters, so it may keep an inner hydrogen bond that they would really open. A free ligand, or an ion with only water's ligands, usually has the mean of two or three independent searches. Any CCSD(T) value with outer waters is ωB97M-V's, plus what CCSD(T) changes in the reaction without them, in which each proton is for this counted as H₃O⁺ less H₂O. There is none if a species has another form among the waters.", "free_energies": "All methods share the terms for nuclear motion: a rigid rotor with B3LYP-D4's unscaled harmonic vibrations, from differences of its forces, with Grimme's free-rotor entropy for modes under about 100 cm⁻¹. Small imaginary wavenumbers, which waters' nearly free turns often give, count as real. The terms include the spin's multiplicity and the symmetry number, which for a complex and its clusters is that of its donors on the nearest ideal polyhedron, halved if it's chiral and its ligand isn't. A linear complex has the whole molecule's, if that is larger. Other forms, conformers and orbital degeneracy aren't counted. Solutes are at 1 mol/L, and water is the pure liquid.", "energies": "Final energies are single points by PySCF, in the def2-TZVPD basis with density fitting, in SMD's continuum of water at 25 °C, with SMD18's radii for Br and I and at least 2 Å for each metal. Elements past Kr have def2's scalar-relativistic core potentials, and there is no other relativity, no spin–orbit coupling and no counterpoise correction. The second continuum is C-PCM, with 1.2 times the van der Waals radii (1.32 Å for H, and at least 2.4 Å for metals) and no surface tensions. The values in a vacuum are on the same structures. There most ions with two or more negative charges don't bind their last electrons, which only the basis holds in. Open shells are unrestricted. Several fillings of the centre's open shell were tried where its levels lie close.", "water": "With outer waters, a water molecule's chemical potential is the step from (H₂O)₁₂ to (H₂O)₁₃, by the means of about 16 searches of each. Without them, it's that of one molecule in the continuum, at 55.34 mol/L.", "properties": "Charges, spins and Wiberg's bond orders are of ωB97M-V's orbitals in SMD, in intrinsic atomic orbitals that are built on the free atoms' Hartree–Fock orbitals. The frontier levels are that calculation's too, where the lowest empty one is often a diffuse state, and the dipole is about the centre of mass.", "tests": "Of 464 species that were searched again with twice the starts, 13 came out over 14 kJ/mol lower with outer waters, which is 2.5 powers of ten in a constant, and 13 as much higher. The largest fall was 25 kJ/mol. Of 925 searches of outer waters on ions that had several, 1 ended over 25 kJ/mol above their middle one, or the lower of two. Such a stray is left out, but wouldn't be noticed in a complex with a ligand, which nearly always has only one. In 189 reactions with no outer waters, ωB97M-V/def2-QZVPPD was 2.9 kJ/mol from the main method on average (4.2% of their free energies' mean size). In 189 reactions with no outer waters, ωB97M-V by Psi4 was 0.9 kJ/mol from the main method on average (1.3% of their free energies' mean size).", "runs": "The runs below include those on rival forms, whose warnings needn't apply to the forms that are used."}, "results": [{"model": "with 12 outer waters", "equation": "[Co(H₂O)₆]²⁺ + C₅H₈NO₂⁻ ⇌ [Co(C₅H₈NO₂)(H₂O)₄]⁺ + 2 H₂O", "known_error": "Against 553 binding constants that were measured, or follow from measured constants, ωB97M-V's values with 12 outer waters were 2.5 powers of ten off on average (50% of their mean size), with a mean error of +1.8. The other methods' average misses were: PBE0-D3(BJ) 3.3, r²SCAN-D4 2.9, CCSD(T) 2.5 (on 131). Between like-charged cases that differ only in the ion or the ligand, the 2741 changes were off by 67% of their measured mean size, and 92% of the 1754 of a power of ten or more had the right sign. Within one oxidation state, the 2708 changes were off by 67% of their measured mean size, and 92% of the 1736 of a power of ten or more had the right sign. The check of ωB97M-V, whose marks were 2 powers of ten, 50% and 85%, was missed. For the 172 with a ligand that we class, like this one, as binding by two donors, the mean error was +2.3, with a standard deviation of 1.8. For the 137 with this case's charges, the mean error was +1.3, with a standard deviation of 2.0. For the 52 with this ion, the mean error was +2.8, with a standard deviation of 2.4. Too few have this ligand to give an error for those.", "scatter": "Independent searches of one solute's outer waters scatter by about 6 kJ/mol, which here is a standard deviation of about 1.3 in the value.", "log₁₀ K of binding": {"ωB97M-V": 9.2, "PBE0-D3(BJ)": 9.7, "r²SCAN-D4": 9.2}, "agreement": "The 3 methods agree in sign, and span 0.5, or 5% of ωB97M-V's value. They share the structures and the model of the water, whose errors aren't in that spread."}, {"model": "with no outer waters", "equation": "[Co(H₂O)₆]²⁺ + C₅H₈NO₂⁻ ⇌ [Co(C₅H₈NO₂)(H₂O)₄]⁺ + 2 H₂O", "known_error": "Against 553 binding constants that were measured, or follow from measured constants, ωB97M-V's values with no outer waters were 9.3 powers of ten off on average (185% of their mean size), with a mean error of +9.3. The other methods' average misses were: PBE0-D3(BJ) 10.0, r²SCAN-D4 10.1, LC-ωPBE-D3(BJ) 10.4, CCSD(T) 9.1 (on 188). Between like-charged cases that differ only in the ion or the ligand, the 2741 changes were off by 121% of their measured mean size, and 93% of the 1754 of a power of ten or more had the right sign. Within one oxidation state, the 2708 changes were off by 120% of their measured mean size, and 93% of the 1736 of a power of ten or more had the right sign. The check of ωB97M-V, whose marks were 2 powers of ten, 50% and 85%, was missed. For the 172 with a ligand that we class, like this one, as binding by two donors, the mean error was +9.8, with a standard deviation of 4.6. For the 137 with this case's charges, the mean error was +7.7, with a standard deviation of 4.2. For the 52 with this ion, the mean error was +7.8, with a standard deviation of 5.1. Too few have this ligand to give an error for those.", "log₁₀ K of binding": {"ωB97M-V": 12.7, "PBE0-D3(BJ)": 13.4, "r²SCAN-D4": 13.1, "LC-ωPBE-D3(BJ)": 14.5}, "agreement": "The 4 methods agree in sign, and span 1.8, or 14% of ωB97M-V's value. They share the structures and the model of the water, whose errors aren't in that spread.", "in_another_continuum": {"ωB97M-V in C-PCM": 17.0}}], "free_energy's_parts_kJ_per_mol": {"ωB97M-V energy in a vacuum": -815.8, "ωB97M-V SMD solvation": 748.2, "B3LYP-D4 nuclear motion, with spin and symmetry": -5.0, "total with no outer waters": -72.6, "ωB97M-V change to the model with outer waters": 20.2, "total with 12 outer waters": -52.4}, "species": [{"species": "[Co(H₂O)₆]²⁺", "spin": "quartet", "spins_tried": ["quartet"], "ωB97M-V_⟨S²⟩": 3.754, "coordination_number": 6, "shape": "octahedral", "bonds_to_the_centre": [{"donor": "H₂O", "B3LYP-D4_lengths_Å": [2.112, 2.113, 2.113, 2.126, 2.126, 2.126], "ωB97M-V_bond_orders": [0.16, 0.16, 0.16, 0.16, 0.16, 0.16]}], "ωB97M-V_charges_e": {"Co": 1.44, "H₂O, on average": 0.09}, "ωB97M-V_spin_on_the_centre": 2.8, "most_positive_proton": {"on": "O", "ωB97M-V_charge_e": 0.436, "B3LYP-D4_bond_length_Å": 0.971}, "ωB97M-V_levels_eV": {"highest filled": -10.672, "lowest empty": 0.311}, "ωB97M-V_dipole_D": 8.37, "ωB97M-V_SMD_solvation_energy_kJ_per_mol": -928.8, "B3LYP-D4_zero_point_energy_kJ_per_mol": 384.8, "B3LYP-D4_symmetric_stretch_of_the_bonds_to_the_centre_cm⁻¹": 346, "symmetry_number": 24, "searched": {"relaxations by the learned potential": 396, "constitutions ranked by DFT": 13, "forms that DFT began to relax": 12}, "other_forms": [{"form": "[Co(H₂O)₅]²⁺", "spin": "quartet", "shape": "trigonal bipyramidal", "donors": {"H₂O": 5}, "free_energy_above_it_with_no_outer_waters_kJ_per_mol": {"ωB97M-V": 27.5, "PBE0-D3(BJ)": 23.6, "r²SCAN-D4": 29.8, "LC-ωPBE-D3(BJ)": 21.7}}], "its_clusters_with_outer_waters": [{"hydrogen_bonds_given_to_the_outer_waters": 12, "hydrogen_bonds_taken_from_them": 6, "ωB97M-V_charge_on_them_e": 0.52, "B3LYP-D4_bonds_to_the_centre_Å": {"H₂O": [2.138, 2.142, 2.143, 2.153, 2.156, 2.156]}, "ωB97M-V_chemical_potential_less_that_with_no_outer_waters_kJ_per_mol": -12.3}, {"hydrogen_bonds_given_to_the_outer_waters": 12, "hydrogen_bonds_taken_from_them": 3, "ωB97M-V_charge_on_them_e": 0.63, "B3LYP-D4_bonds_to_the_centre_Å": {"H₂O": [2.072, 2.134, 2.137, 2.148, 2.15, 2.172]}, "ωB97M-V_chemical_potential_less_that_with_no_outer_waters_kJ_per_mol": -23.4}, {"hydrogen_bonds_given_to_the_outer_waters": 12, "hydrogen_bonds_taken_from_them": 4, "ωB97M-V_charge_on_them_e": 0.59, "B3LYP-D4_bonds_to_the_centre_Å": {"H₂O": [2.073, 2.13, 2.151, 2.156, 2.162, 2.167]}, "ωB97M-V_chemical_potential_less_that_with_no_outer_waters_kJ_per_mol": -14.9}]}, {"species": "C₅H₈NO₂⁻", "spin": "singlet", "most_positive_proton": {"on": "N", "ωB97M-V_charge_e": 0.29, "B3LYP-D4_bond_length_Å": 1.019}, "ωB97M-V_most_negative_donor's_charge_e": -0.79, "ωB97M-V_levels_eV": {"highest filled": -8.525, "lowest empty": 1.207}, "ωB97M-V_dipole_D": 11.22, "ωB97M-V_SMD_solvation_energy_kJ_per_mol": -295.2, "B3LYP-D4_zero_point_energy_kJ_per_mol": 343.4, "symmetry_number": 1, "searched": {"relaxations by the learned potential": 176, "constitutions ranked by DFT": 1, "forms that DFT began to relax": 3}, "its_clusters_with_outer_waters": [{"hydrogen_bonds_given_to_the_outer_waters": 0, "hydrogen_bonds_taken_from_them": 6, "ωB97M-V_charge_on_them_e": -0.45, "ωB97M-V_chemical_potential_less_that_with_no_outer_waters_kJ_per_mol": -16.0}, {"hydrogen_bonds_given_to_the_outer_waters": 0, "hydrogen_bonds_taken_from_them": 6, "ωB97M-V_charge_on_them_e": -0.45, "ωB97M-V_chemical_potential_less_that_with_no_outer_waters_kJ_per_mol": -12.0}, {"hydrogen_bonds_given_to_the_outer_waters": 0, "hydrogen_bonds_taken_from_them": 7, "ωB97M-V_charge_on_them_e": -0.48, "ωB97M-V_chemical_potential_less_that_with_no_outer_waters_kJ_per_mol": -19.4}]}, {"species": "[Co(C₅H₈NO₂)(H₂O)₄]⁺", "spin": "quartet", "spins_tried": ["quartet"], "ωB97M-V_⟨S²⟩": 3.755, "coordination_number": 6, "shape": "octahedral", "opposite_each_other": ["H₂O and H₂O", "H₂O and amine N of C₅H₈NO₂", "H₂O and carboxyl O of C₅H₈NO₂"], "bonds_to_the_centre": [{"donor": "carboxyl O of C₅H₈NO₂", "B3LYP-D4_lengths_Å": [2.053], "ωB97M-V_bond_orders": [0.2]}, {"donor": "amine N of C₅H₈NO₂", "B3LYP-D4_lengths_Å": [2.125], "ωB97M-V_bond_orders": [0.21]}, {"donor": "H₂O", "B3LYP-D4_lengths_Å": [2.133, 2.151, 2.166, 2.172], "ωB97M-V_bond_orders": [0.15, 0.14, 0.14, 0.14]}], "ωB97M-V_charges_e": {"Co": 1.4, "C₅H₈NO₂": -0.74, "H₂O, on average": 0.08}, "ωB97M-V_spin_on_the_centre": 2.78, "most_positive_proton": {"on": "O", "ωB97M-V_charge_e": 0.433, "B3LYP-D4_bond_length_Å": 0.971}, "ωB97M-V_levels_eV": {"highest filled": -9.324, "lowest empty": 0.517}, "ωB97M-V_dipole_D": 19.06, "ωB97M-V_SMD_solvation_energy_kJ_per_mol": -414.2, "B3LYP-D4_zero_point_energy_kJ_per_mol": 609.8, "symmetry_number": 1, "searched": {"relaxations by the learned potential": 220, "constitutions ranked by DFT": 32, "forms that DFT began to relax": 9}, "other_forms": [{"form": "[Co(C₅H₈NO₂)(H₂O)₃]⁺", "spin": "quartet", "shape": "trigonal bipyramidal", "donors": {"carboxyl O of C₅H₈NO₂": 1, "amine N of C₅H₈NO₂": 1, "H₂O": 3}, "free_energy_above_it_with_no_outer_waters_kJ_per_mol": {"ωB97M-V": 17.4, "PBE0-D3(BJ)": 12.6, "r²SCAN-D4": 17.2, "LC-ωPBE-D3(BJ)": 11.4}}], "B3LYP-D4_harmonic_wavenumbers_cm⁻¹": "40 56 67 73 86 104 115 120 136 139 144 158 163 176 189 207 223 249 258 288 298 321 328 382 392 400 423 426 454 524 534 544 568 583 640 707 791 861 881 891 928 953 988 1017 1041 1086 1107 1193 1214 1240 1277 1320 1331 1344 1364 1399 1426 1447 1463 1474 1573 1579 1582 1593 1611 3046 3049 3068 3077 3113 3130 3135 3521 3752 3753 3753 3756 3828 3828 3829 3831", "B3LYP-D4_atoms_Å": "Co 0.000 0.000 0.000; O 1.990 -0.131 -0.487; C 2.699 -0.962 0.180; O 3.900 -1.202 -0.054; C 2.030 -1.708 1.337; C 1.940 -3.230 1.118; C 0.798 -3.631 2.055; C -0.205 -2.488 1.872; N 0.622 -1.273 1.584; H 2.637 -1.509 2.235; H 1.674 -3.448 0.070; H 2.892 -3.730 1.340; H 0.363 -4.612 1.813; H 1.160 -3.662 3.096; H -0.834 -2.307 2.754; H -0.867 -2.688 1.018; H 0.613 -0.669 2.407; O 0.451 1.840 1.063; O -2.007 0.167 0.704; O -0.482 1.238 -1.692; O -0.554 -1.677 -1.255; H -0.236 2.125 1.688; H 1.271 1.807 1.583; H -2.576 0.797 0.234; H -2.507 -0.664 0.734; H -0.194 2.161 -1.607; H -1.422 1.284 -1.932; H -0.664 -1.436 -2.189; H 0.089 -2.405 -1.253", "its_clusters_with_outer_waters": [{"hydrogen_bonds_given_to_the_outer_waters": 8, "hydrogen_bonds_taken_from_them": 6, "ωB97M-V_charge_on_them_e": 0.21, "B3LYP-D4_bonds_to_the_centre_Å": {"carboxyl O of C₅H₈NO₂": [2.076], "amine N of C₅H₈NO₂": [2.139], "H₂O": [2.119, 2.145, 2.171, 2.204]}, "ωB97M-V_chemical_potential_less_that_with_no_outer_waters_kJ_per_mol": -30.6}], "the_first_cluster's_B3LYP-D4_atoms_Å": "Co 0.000 0.000 0.000; O 2.063 -0.147 -0.184; C 2.674 -0.999 0.536; O 3.913 -1.194 0.482; C 1.855 -1.798 1.543; C 2.114 -3.323 1.485; C 0.741 -3.930 1.792; C -0.198 -2.953 1.087; N 0.385 -1.610 1.355; H 2.136 -1.400 2.531; H 2.433 -3.609 0.470; H 2.900 -3.631 2.187; H 0.635 -4.961 1.423; H 0.548 -3.929 2.878; H -1.240 -2.979 1.434; H -0.189 -3.136 0.005; H 0.001 -1.277 2.240; O 0.327 1.534 1.548; O -2.046 0.105 0.538; O -0.060 1.602 -1.426; O -0.338 -1.308 -1.700; H -0.198 1.258 2.335; H 1.270 1.638 1.844; H -2.494 0.966 0.339; H -2.661 -0.592 0.191; H -0.342 2.458 -1.039; H -0.659 1.403 -2.182; H -0.734 -0.776 -2.429; H 0.514 -1.691 -2.046; O -1.646 0.470 -3.323; H -2.582 0.555 -2.990; H -1.673 0.606 -4.281; O -4.060 0.712 -2.149; H -3.835 1.404 -1.491; H -4.094 -0.116 -1.621; O -1.504 0.387 3.260; H -1.916 0.204 2.386; H -2.141 0.941 3.734; O 4.882 1.441 0.517; H 4.715 0.473 0.492; H 4.503 1.744 -0.332; O 3.367 1.488 -1.902; H 2.811 0.933 -1.299; H 2.751 2.088 -2.347; O -3.245 2.478 -0.082; H -3.905 2.789 0.556; H -2.453 3.055 0.042; O -0.814 3.636 0.263; H -0.478 4.529 0.431; H -0.350 3.026 0.890; O 4.338 -1.164 -2.304; H 4.107 -0.229 -2.474; H 4.351 -1.205 -1.321; O 2.873 1.873 2.371; H 3.601 1.781 1.705; H 3.016 2.736 2.787; O -2.217 -3.339 -1.843; H -2.428 -3.439 -2.783; H -1.483 -2.679 -1.813; O 1.920 -2.481 -2.556; H 2.785 -2.000 -2.512; H 1.867 -2.828 -3.459; O -3.830 -1.595 -0.571; H -3.344 -2.324 -1.039; H -4.515 -2.018 -0.033"}], "run_times": ["a search by a learned potential (OrbMol-v2, with a cheap continuum), with single points by B3LYP-D4 in C-PCM water in PySCF, 4 runs (3 to 22 atoms): 18 to 286 s each on 8 vCPUs (AMD EPYC).", "relaxation of the likeliest forms by B3LYP-D4 in C-PCM water, in PySCF, 2 runs (22 atoms): 819 to 1,046 s each on 8 vCPUs (AMD EPYC, Intel Xeon).", "a search by a learned potential (OrbMol-v2, with a cheap continuum), with single points and forces by B3LYP-D4 in C-PCM water in PySCF (22 atoms): 264 s on 8 vCPUs (AMD EPYC).", "relaxation of the likeliest forms by B3LYP-D4 in C-PCM water, in PySCF, 2 runs (3 to 16 atoms): 17 to 115 s each on 4 vCPUs (AMD EPYC).", "vibrations by B3LYP-D4 in C-PCM water, in PySCF (3 atoms): 5 s on 4 vCPUs (AMD EPYC).", "def2-TZVPD single points in PySCF, in four functionals in SMD water, and in ωB97M-V also in C-PCM and a vacuum, 8 runs (3 to 26 atoms): 11 to 1,235 s each on 4 vCPUs (AMD EPYC).", "vibrations by B3LYP-D4 in C-PCM water, in PySCF, 4 runs (16 to 26 atoms): 117 to 2,660 s each on 16 vCPUs (AMD EPYC, Intel Xeon).", "a search of outer waters by a learned potential (OrbMol-v2, with a cheap continuum), 7 runs (52 to 65 atoms): 913 to 1,515 s each on 32 vCPUs (AMD EPYC, Intel Xeon).", "relaxation with outer waters by B3LYP-D4 in C-PCM water, in PySCF, 6 runs (52 to 55 atoms): 549 to 1,806 s each on 16 vCPUs (AMD EPYC, Intel Xeon).", "vibrations with outer waters by B3LYP-D4 in C-PCM water, in PySCF, 20 runs (52 to 65 atoms): 1,234 to 4,252 s each on 32 vCPUs (AMD EPYC, Intel Xeon).", "def2-TZVPD single points in PySCF, in three functionals in SMD water, 6 runs (52 to 55 atoms): 971 to 1,709 s each on 16 vCPUs (AMD EPYC, Intel Xeon).", "a search by a learned potential (OrbMol-v2, with a cheap continuum), with single points and forces by B3LYP-D4 in C-PCM water in PySCF (32 atoms): 1,325 s on 16 vCPUs (Intel Xeon).", "relaxation of the likeliest forms by B3LYP-D4 in C-PCM water, in PySCF (32 atoms): 4,244 s on 16 vCPUs (Intel Xeon).", "def2-TZVPD single points in PySCF, in four functionals in SMD water, and in ωB97M-V also in C-PCM and a vacuum, 3 runs (29 to 32 atoms): 948 to 1,445 s each on 8 vCPUs (AMD EPYC, Intel Xeon).", "vibrations by B3LYP-D4 in C-PCM water, in PySCF (29 atoms): 793 s on 32 vCPUs (AMD EPYC).", "relaxation with outer waters by B3LYP-D4 in C-PCM water, in PySCF (65 atoms): 2,248 s on 32 vCPUs (AMD EPYC).", "def2-TZVPD single points in PySCF, in three functionals in SMD water (65 atoms): 1,864 s on 32 vCPUs (AMD EPYC)."]}